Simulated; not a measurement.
{"formula": "Mg2CrIr5B2", "space_group": "P4/mbm", "property": "magnetic moments under pressure", "method": {"name": "r²SCAN, from cells of slightly less and more volume with the shape and atoms relaxed, at 0 K", "program": "dft", "known_error": "In our tests of r²SCAN on three strongly magnetic metals, the net moment's fall with pressure was within 12% of the measured one in two of them, but three times too small in YFe₂, and in 29 crystals whose d ln m/d ln V was 1 or more, another meta-GGA found no magnetic order in half, and typically differed by a factor of two in the rest."}, "notes": ["The values leave out spin–orbit coupling.", "The remaining notes are on the crystal's structure and ground state.", "r²SCAN can give a metal moments that are too large, or that the real one lacks, and can choose the wrong order."], "values": {"log_moment_slope_with_log_volume": 1.49, "hydrostatic_bulk_modulus_GPa": 232}, "structure": {"cell": {"a": 9.431, "c": 2.91}, "sites": [["Mg", "4g", 0.1771, 0.6771, 0], ["Cr", "2a", 0, 0, 0], ["Ir", "2c", 0, 0.5, 0.5], ["Ir", "8j", 0.0711, 0.2155, 0.5], ["B", "4g", 0.3755, 0.8755, 0]], "relaxed_in": "r²SCAN", "starting_structure": "a calculated one from the Materials Project"}, "ground_state": {"method": "r²SCAN", "program": "dft", "energy_above_hull_meV_per_atom": 0, "magnetic_order": "antiferromagnetic"}, "notes_on_the_results": {"notes": ["With 2% less and more volume (steps of 0.02 in ln V), and the shape and atoms relaxed, in the same magnetic order, the pressure changes by +4.87 and −4.39 GPa, which is a bulk modulus of 232 GPa. Each 1% of volume changes a by 0.36% and c by 0.28%.", "The integral of the spin density's size, which is 0.30 μB per atom, changes by −2.92% when squeezed and by +3.05% when stretched, so d ln m/d ln V is 1.49."]}, "run_times": {"this_property": ["r²SCAN relaxation in a fixed cell, 5 runs (40 atoms, 180 k-points, spin-polarised): from 89 s (2 steps) to 2.8 min (4 steps) on 16 vCPUs (AMD EPYC), summing to 10 min."]}}